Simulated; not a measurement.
{"formula": "Y4ZrSi3", "space_group": "P-31m", "property": "plasma frequency and Fermi velocity", "method": {"name": "r²SCAN", "program": "The DFT code and BoltzTraP2 26.3.1", "known_error": "In our tests on 28 metals, its plasma frequencies missed the measured ones by 13% in the median and were mostly too high, most of all in the magnets Fe and FeSn, at 1.7 and 2.6 times the measured."}, "notes": ["BoltzTraP2 interpolated the bands from 198 irreducible k-points. The sums over the Fermi surface are at 300 K, without spin–orbit coupling. The plasma frequency is Drude's, unscreened. All electrons are taken to have one mean free path λ, which isn't calculated. Correlations that make electrons heavier are left out.", "These are the figures of the magnetic order that is given, and can change much with that order."], "caution": "The crystal's structure or ground state is in some doubt; see the notes after the results.", "values": {"plasma_frequency_eV": 2.08, "rms_fermi_velocity_1e5_m_per_s": 2.8, "resistivity_times_mean_free_path_1e-16_ohm_m2": 34.4, "lowest_plasma_frequency_eV": 1.82, "highest_plasma_frequency_eV": 2.21, "resistivity_times_mean_free_path_along_best_axis_1e-16_ohm_m2": 30.9, "resistivity_times_mean_free_path_along_worst_axis_1e-16_ohm_m2": 44.6, "spin_polarisation_of_current_percent": 1}, "structure": {"cell": {"a": 8.347, "c": 6.223}, "sites": [["Y", "2c", "1/3", "2/3", 0], ["Y", "6k", 0.2455, 0, 0.2564], ["Zr", "2d", "1/3", "2/3", 0.5], ["Si", "6k", 0.3987, 0, 0.724]], "relaxed_in": "r²SCAN", "starting_structure": "a calculated one from the Materials Project"}, "ground_state": {"method": "r²SCAN", "program": "dft", "energy_above_hull_meV_per_atom": 38, "magnetic_order": "ferromagnetic", "kind_of_order_is_decided_in_this_method": false}, "notes_on_the_results": {"notes": ["The plasma frequency is 2.21 eV in the ab plane and 1.82 along c, with a root mean square of 2.08.", "The resistivity times λ is 30.9 × 10⁻¹⁶ Ω m² in the ab plane and 44.6 along c, with a harmonic mean of 34.4.", "The mean plasma frequency is 1.48 eV for the majority spin and 1.47 eV for the minority spin, which add in squares. In these sums the two spins have 0.28 and 0.22 states per eV and atom, with root-mean-square velocities of 2.68 and 2.96 × 10⁵ m/s. With one relaxation time, the current's spin polarisation is 1%, in favour of the majority spin.", "The remaining notes are on the crystal's structure and ground state.", "DFT often gives a metal weak moments that the real one lacks, so this one's may not be real."]}, "run_times": {"this_property": ["r²SCAN single point with band energies, 5 runs (16 atoms, 288 k-points, spin-polarised): from 34 s (bands at 44 k-points) to 60 s (bands at 320 k-points) on 16 vCPUs (AMD EPYC), summing to 4.0 min.", "BoltzTraP2, band interpolation and Boltzmann transport, 3 runs (16 atoms, 16 bands): from 4 s (44 irreducible k-points) to 4 s (198 irreducible k-points) on 4 vCPUs (AMD EPYC), summing to 12 s.", "Together these used 64 vCPU-minutes."]}}